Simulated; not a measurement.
{"formula": "BiRhS", "space_group": "P2_13", "property": "self-trapping of a carrier as a small polaron", "of": {"carrier": "electron"}, "method": {"name": "r²SCAN supercell at one k-point, searched from several distortions in PBEsol, with the carrier's self-interaction avoided by taking its energy from an orbital of the distorted, neutral cell and its forces from a run with a twentieth of it", "program": "VASP 6.6.1, with our DFT code for the permittivities", "known_error": "In 34 cases in oxides and halides, of which only three were free holes, it agreed with measurement on whether a carrier traps itself."}, "notes": ["A starting distortion around a single atom was calculated for Rh and Bi, and for no other element.", "The values leave out spin–orbit coupling.", "The remaining notes are on the crystal's structure and ground state.", "Without spin–orbit coupling, the gap in r²SCAN of a compound of Pb, Bi or Po can be far wider than the real one, as it is in PbTe and Bi₂Te₃.", "With spin–orbit coupling a gap in r²SCAN is usually too narrow, so it needn't be nearer the real one than the gap without."], "structure": {"cell": {"a": 6.183}, "sites": [["Bi", "4a", 0.3723, 0.3723, 0.3723], ["Rh", "4a", 0.0205, 0.0205, 0.0205], ["S", "4a", 0.6185, 0.6185, 0.6185]], "relaxed_in": "r²SCAN", "starting_structure": "a calculated one from the Materials Project"}, "values": {"trapping_energy_eV": 0.0}, "ground_state": {"method": "r²SCAN", "program": "our DFT code", "energy_above_hull_meV_per_atom": 0, "magnetic_order": "none"}, "notes_on_the_results": {"notes": ["The supercell has 48 atoms, and its images lie 10.7 Å apart. In that cell, at one mean-value k-point, away from Γ, VASP relaxed four starting distortions with PBEsol, in which none bound the electron, and then the likeliest of them with r²SCAN. In r²SCAN, at that k-point, the undistorted cell's lowest empty orbital is 75% on Rh, 14% on S and 11% on Bi, counting only what lies within spheres about the atoms, which would miss much of it if it is s-like.", "No self-trapped electron was found. From the likeliest starting structure it spread too far to count as localised in both functionals, even when the forces that it exerts on the atoms were artificially increased. So the trapping energy is given as 0. A large polaron, wider than the cell, isn't ruled out."]}, "run_times": {"this_property": ["Our DFT code, r²SCAN DFPT Γ-point phonons, permittivity and Born charges with their ground state (12 atoms, 5×5×5 k-mesh, further k-points of its own for the field's response): 50 s on 16 vCPUs (AMD EPYC)."]}}